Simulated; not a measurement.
{"formula": "Tl3PbIn3Br8", "space_group": "R-3m", "property": "electric field gradients and quadrupole couplings", "method": {"name": "r²SCAN+rVV10", "program": "dft", "known_error": "In our tests on 74 crystals, 83 quadrupole couplings of various elements lay typically 10% from the measured ones, and within 25% four times in five, though small ones can be far off."}, "notes": ["The gradients are for atoms at rest. Vzz is the tensor's principal value of largest size. A coupling is the size of eQVzz/h, for the isotope's tabulated quadrupole moment Q (Stone, IAEA, INDC(NDS)-0833, 2021). A site's number counts its element's sites in the structure's order.", "Spin–orbit coupling is left out, which can move the gradients at and beside Tl, Pb and In. In our tests it moved some heavy elements' by next to nothing, and Bi's in Bi₂Se₃ by over half.", "We haven't compared a gradient at Tl and Pb with measurement, so the known error doesn't cover it.", "The remaining notes are on the crystal's structure and ground state.", "With spin–orbit coupling a gap in r²SCAN+rVV10 is usually too narrow, so it needn't be nearer the real one than the gap without."], "caution": "The crystal's structure or ground state is in some doubt; see the notes after the results.", "structure": {"cell": {"a": 9.26, "c": 22.836}, "sites": [["Tl", "9d", 0.5, 0, 0.5], ["Pb", "3a", 0, 0, 0], ["In", "9e", 0.5, 0, 0], ["Br", "6c", 0, 0, 0.2508], ["Br", "18h", 0.1555, 0.8445, 0.077]], "relaxed_in": "r²SCAN+rVV10", "starting_structure": "a calculated one from the Alexandria database"}, "values": {"sites": {"Tl": {"Vzz_1e21_V_per_m2": 3.67, "asymmetry": 0.55}, "Pb": {"Vzz_1e21_V_per_m2": 0.033, "asymmetry": 0.0}, "In": {"Vzz_1e21_V_per_m2": 1.37, "asymmetry": 0.53, "isotope": "115In", "quadrupole_coupling_size_MHz": 25.7, "highest_NQR_line_MHz": 4.18}, "Br1": {"Vzz_1e21_V_per_m2": 0.16, "asymmetry": 0.0, "Vzz_axis": "along c", "isotope": "79Br", "quadrupole_coupling_size_MHz": 1.2, "highest_NQR_line_MHz": 0.598}, "Br2": {"Vzz_1e21_V_per_m2": 3.21, "asymmetry": 0.05, "Vzz_axis": "towards a neighbouring Pb", "isotope": "79Br", "quadrupole_coupling_size_MHz": 24.0, "highest_NQR_line_MHz": 12.0}}}, "ground_state": {"method": "r²SCAN+rVV10", "program": "dft", "energy_above_hull_meV_per_atom": 68, "magnetic_order": "none"}, "notes_on_the_results": {"notes": ["By Löwdin's projections, Br1's p orbital along the axis of Vzz holds 1.78 electrons, and the two across it 1.78 each on average; Br2's p orbital along the axis of Vzz holds 1.78 electrons, and the two across it 1.79 each on average. These counts move charge from anions to cations, so they compare only between sites with like neighbours, and to about 0.03 electron. In our tests an imbalance of under 0.2 electron followed the gradient poorly.", "The remaining notes are on the crystal's structure and ground state.", "Spin–orbit coupling narrows the gap in r²SCAN+rVV10 little, if at all. In our tests on such compounds of Pb, Bi or Po, that gap was typically 20 to 30% narrower than HSE06's, which may itself be too wide."]}, "run_times": {"this_property": ["r²SCAN+rVV10 single point with electric field gradients (15 atoms, 4×4×4 k-mesh): 35 s on 4 vCPUs (Intel Xeon).", "r²SCAN+rVV10 single point (15 atoms, 4×4×4 k-mesh): 60 s on 4 vCPUs (Intel Xeon).", "Together these used 6.3 vCPU-minutes."]}}